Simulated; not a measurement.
{"formula": "AgTaTeO6", "space_group": "P-31c", "property": "band gap", "method": {"name": "HSE06, without phonons or spin–orbit coupling, but for the values that name the coupling", "program": "dft", "known_error": "In our tests on 25 oxides of early transition metals to which it gave 2 to 4 eV, HSE06 missed the measured gap, mostly an edge of absorption, by 0.4 eV on average, and was usually too wide."}, "notes": ["The change that spin–orbit coupling makes to the gap is from HSE06 made self-consistent with it."], "values": {"band_gap_eV": 2.29, "gap_type": "indirect", "valence_top_at": "M", "conduction_bottom_at": "Γ", "least_direct_gap_eV": 2.44, "least_direct_gap_at": "Γ", "band_gap_with_spin_orbit_eV": 2.26, "least_direct_gap_with_spin_orbit_eV": 2.4}, "structure": {"cell": {"a": 5.292, "c": 10.195}, "sites": [["Ag", "2b", 0, 0, 0], ["Ta", "2c", "1/3", "2/3", 0.25], ["Te", "2d", "2/3", "1/3", 0.25], ["O", "12i", 0.0089, 0.3876, 0.6446]], "relaxed_in": "r²SCAN", "starting_structure": "a calculated one from the Alexandria database"}, "ground_state": {"method": "r²SCAN", "program": "dft", "energy_above_hull_meV_per_atom": 36, "band_gap_eV": 1.1, "band_gap_with_spin_orbit_eV": 1.07, "magnetic_order": "none"}, "run_times": {"this_property": ["HSE06 single point with band energies (18 atoms, 75 k-points, bands at 4 k-points): 45 s on 16 vCPUs (AMD EPYC).", "HSE06 single point (18 atoms, 32 k-points): 25 s on 16 vCPUs (Intel Xeon).", "HSE06+SOC single point (18 atoms, 32 k-points): 76 s on 16 vCPUs (AMD EPYC).", "Together these used 39 vCPU-minutes."]}}